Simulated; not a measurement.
{"formula": "Mg4Pd2InAl", "space_group": "P-6m2", "property": "electric field gradients and quadrupole couplings", "method": {"name": "r²SCAN", "program": "our DFT code", "known_error": "In our tests on 74 crystals, 83 quadrupole couplings of various elements lay typically 10% from the measured ones, and within 25% four times in five, though small ones can be far off."}, "notes": ["The gradients are for atoms at rest. Vzz is the tensor's principal value of largest size. A coupling is the size of eQVzz/h, for the isotope's tabulated quadrupole moment Q (Stone, IAEA, INDC(NDS)-0833, 2021). A site's number counts its element's sites in the structure's order.", "Spin–orbit coupling is left out, which can move the gradients at and beside In. In our tests it moved some heavy elements' by next to nothing, and Bi's in Bi₂Se₃ by over half."], "caution": "Some of these results are doubtful; see the notes after them.", "values": {"sites": {"Mg1": {"Vzz_1e21_V_per_m2": -0.56, "asymmetry": 0.0, "isotope": "25Mg", "quadrupole_coupling_size_MHz": 2.69, "highest_NQR_line_MHz": 0.808}, "Mg2": {"Vzz_1e21_V_per_m2": -0.75, "asymmetry": 0.0, "isotope": "25Mg", "quadrupole_coupling_size_MHz": 3.59, "highest_NQR_line_MHz": 1.08}, "Pd1": {"Vzz_1e21_V_per_m2": 0.6, "asymmetry": 0.0, "isotope": "105Pd", "quadrupole_coupling_size_MHz": 9.55, "highest_NQR_line_MHz": 2.87}, "Pd2": {"Vzz_1e21_V_per_m2": -0.34, "asymmetry": 0.0, "isotope": "105Pd", "quadrupole_coupling_size_MHz": 5.42, "highest_NQR_line_MHz": 1.63}, "In": {"Vzz_1e21_V_per_m2": 23.9, "asymmetry": 0.0, "isotope": "115In", "quadrupole_coupling_size_MHz": 446, "highest_NQR_line_MHz": 74.4}, "Al": {"Vzz_1e21_V_per_m2": 4.52, "asymmetry": 0.0, "Vzz_axis": "along c", "isotope": "27Al", "quadrupole_coupling_size_MHz": 16.0, "highest_NQR_line_MHz": 4.8}}}, "structure": {"cell": {"a": 4.528, "c": 8.536}, "sites": [["Mg", "2g", 0, 0, 0.3326], ["Mg", "2h", "1/3", "2/3", 0.1732], ["Pd", "1a", 0, 0, 0], ["Pd", "1d", "1/3", "2/3", 0.5], ["In", "1e", "2/3", "1/3", 0], ["Al", "1f", "2/3", "1/3", 0.5]], "relaxed_in": "r²SCAN", "starting_structure": "a calculated one from the Open Quantum Materials Database"}, "ground_state": {"method": "r²SCAN", "program": "our DFT code", "energy_above_hull_meV_per_atom": 54, "magnetic_order": "none"}, "notes_on_the_results": {"notes": ["By Löwdin's projections, Al's p orbital along the axis of Vzz holds 0.81 electrons, and the two across it 1.08 each on average. These counts move charge from anions to cations, so they compare only between sites with like neighbours, and to about 0.03 electron. In our tests such counts followed large changes of a gradient, but not always those of about 10%.", "The gradient at Pd1 and Pd2 is what is left of large parts that cancel. In our repeats of gradients over 0.3 × 10²¹ V/m² that passed our other checks, our DFT code's and VASP's sizes differed by over a quarter at 3 of 36 sites of Pd and 12 of 55 of Pt.", "At Mg1, Mg2, Pd1, Pd2 and In, a coarser mesh of k-points may change the gradient by up to a quarter, or by 0.04 × 10²¹ V/m² where it is small."]}, "run_times": {"this_property": ["Our DFT code, r²SCAN single point with electric field gradients (8 atoms, 3,240 k-points): 9 s on 16 vCPUs (AMD EPYC).", "Our DFT code, r²SCAN single point with electric field gradients (8 atoms, 1,568 k-points): 50 s on 4 vCPUs (Intel Xeon).", "Our DFT code, r²SCAN single point (8 atoms, 726 k-points): 40 s on 4 vCPUs (Intel Xeon).", "Together these used 8.4 vCPU-minutes."]}}